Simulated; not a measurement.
{"formula": "Rb2Zn2F7", "space_group": "Cmmm", "property": "magnetic ground state among collinear orders", "method": {"name": "r²SCAN", "program": "dft", "known_error": "On oxides and halides that come out as metals without a U in our tests, it told rightly whether a magnet has a net moment or is an antiferromagnet in 25 of 44, and gave moments to 32 of 38 that have no magnetic order. Its competing phases and elements may have used any of our builds. Put on one zero, their energies agreed within 0.13 meV per atom in nine of ten, but about one magnetic run in fifty ended in another state."}, "notes": ["The moments are spins alone, and a site's is that within a sphere whose radius is about 0.4 of its atom's shortest bond.", "A label such as F2 counts that element's sites, in the structure's order.", "Without a U, r²SCAN can turn an insulating oxide or halide with moments into a metal.", "r²SCAN can give a metal moments that are too large, or that the real one lacks, and can choose the wrong order."], "caution": "Some of these results are doubtful; see the notes after them.", "structure": {"cell": {"a": 7.583, "b": 12.432, "c": 3.791}, "sites": [["Rb", "4i", 0, 0.2688, 0], ["Zn", "4h", 0.2409, 0, 0.5], ["F", "2c", 0.5, 0, 0.5], ["F", "4g", 0.1948, 0, 0], ["F", "8q", 0.2149, 0.1482, 0.5]], "relaxed_in": "r²SCAN", "starting_structure": "a calculated one from the Alexandria database"}, "values": {"magnetic_order": "antiferromagnetic", "kind_of_order_is_decided_in_this_method": true, "net_moment_μB_per_formula_unit": 0.0, "site_moments_μB": {"Zn": [0.16, -0.16], "F2": [0.11, -0.11], "F3": [0.09, -0.09]}, "list_of_orders": [{"order": "the ground state's order (spins opposed in none of the Zn–Zn pairs at 3.65 Å, none at 3.93 Å and all at 6.22 Å)", "energy_meV_per_magnetic_atom": -6.1}, {"order": "spins opposed in all of the Zn–Zn pairs at 3.65 Å, none at 3.93 Å and half at 6.22 Å", "energy_meV_per_magnetic_atom": -4.6}, {"order": "spins opposed in all of the Zn–Zn pairs at 3.65 Å, all at 3.93 Å and all at 6.22 Å", "energy_meV_per_magnetic_atom": -4.5}, {"order": "spins opposed in none of the Zn–Zn pairs at 3.65 Å, all at 3.93 Å and half at 6.22 Å", "energy_meV_per_magnetic_atom": -4.4}, {"order": "parallel spins", "energy_meV_per_magnetic_atom": 0}]}, "ground_state": {"method": "r²SCAN", "program": "dft", "energy_above_hull_meV_per_atom": 68}, "notes_on_the_results": {"notes": ["By their coarse meshes of k-points, the list's energies can be several meV off.", "Spins are parallel out to 5.46 Å, and opposed in all of the Zn–Zn pairs at 6.22 Å and in all at 7.28 Å. The spins form alternating (010) layers, 6.2 Å apart. The pairs that F bridges at over 140° are Zn–F–Zn at 3.79 Å (159°) and 3.93 Å (180°), all parallel.", "This is the lowest state found from 13 collinear starts. The list's distances and energies, per Zn, are from rougher runs with fewer k-points, on the structure relaxed from parallel spins. With the full k-points, and relaxed only where that promised a gain, this state lies 8.3 meV per Zn below parallel spins. Relaxing this order promised next to no gain, so its structure is the one to which the parallel start relaxed. The list leaves out further states, from 0.0 up."]}}